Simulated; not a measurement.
{"formula": "YTaO4", "space_group": "C2/c", "property": "point defect", "of": {"defect": "Ti on Ta's site"}, "method": {"name": "HSE06 supercell at one k-point, with the atoms held where r²SCAN left them after a search in PBEsol, and corrected for its size", "program": "VASP 6.6.1, with our DFT code for the band gap and the permittivities, and pydefect 0.10.1 for the correction", "known_error": "Only two deep acceptors' levels were checked, which were 0.06 and 0.13 eV deeper than measured; it binds localised holes less deeply than our study in r²SCAN, by up to 2 eV in the widest gaps."}, "notes": ["Charges from +3 to −2 were calculated, in a supercell of 60 atoms whose images lie 9.8 Å apart. There, at one mean-value k-point, away from Γ, VASP relaxed 15 defect structures with PBEsol, and then, with r²SCAN, the best at each charge that the defect held. A relaxation stops, often at its first step in the second functional, once it is predicted to gain under 4 meV more in the first or 8 meV in the second, and that gain is counted. One that runs out of steps may have up to 50 meV left. The size correction (after Kumagai and Oba) uses a static permittivity of 13 to 29 by axis.", "Where Ti has a partly filled d or f shell, its levels are less sure, since its structures and spins are r²SCAN's, and a hybrid too can misplace such a shell.", "This Ti has no valence electron left to give once the defect's charge is −1, so at +1 the further holes are on the host's atoms, some of which may have formed a new bond. Only the nearest neighbours are listed, so longer bonds may be left out.", "The remaining notes are on the crystal's structure and ground state.", "In a wide-gap oxide of Ti, V, Nb, Ta, Mo or W, the gap in r²SCAN is typically 0 to 15% below the measured edge of absorption, by our tests."], "caution": "Some of these results are doubtful; see the notes after them.", "values": {"host_band_gap_eV": 5.71, "stable_charges": [2, 1, -1, -2], "further_charges_may_be_stable": true, "transition_levels": [{"charges": "+2/+1", "above_valence_band_eV": 0.59, "below_conduction_band_eV": 5.13}, {"charges": "+1/-1", "above_valence_band_eV": 1.01, "below_conduction_band_eV": 4.71}, {"charges": "-1/-2", "above_valence_band_eV": 4.94, "below_conduction_band_eV": 0.78}]}, "structure": {"cell": {"a": 6.99, "b": 10.966, "c": 5.06, "beta": 130.65}, "sites": [["Y", "4e", 0, 0.1314, 0.25], ["Ta", "4e", 0, 0.6018, 0.25], ["O", "8f", 0.1575, 0.2903, 0.6607], ["O", "8f", 0.2426, 0.4686, 0.2118]], "relaxed_in": "r²SCAN", "starting_structure": "a calculated one from the Materials Project"}, "ground_state": {"method": "r²SCAN", "program": "our DFT code", "energy_above_hull_meV_per_atom": 0, "magnetic_order": "none"}, "notes_on_the_results": {"notes": ["VASP then ran HSE06 on five of the defect's structures and on the perfect cell, with the atoms held. Those are the states that were stable in r²SCAN or might become so, and the hybrid hasn't tested any other charge. The valence-band top is the perfect cell's highest level, moved by r²SCAN's step from its k-point to the true top, and the gap of 5.7 eV is HSE06's by our DFT code. These values leave out spin–orbit coupling, which hardly changes the ground state's gap.", "As the Fermi level rises through the gap, the defect's charge goes from +2 to +1, then −1, then −2. (+2/+1) lies 0.59 eV above the valence-band top and 5.13 eV below the conduction-band bottom. (+1/−1) lies 1.01 eV above the valence-band top and 4.71 eV below the conduction-band bottom. It takes more than one electron at once, but there the charge 0 lies 0.06 eV higher, so near that a negative U isn't shown. (−1/−2) lies 4.94 eV above the valence-band top and 0.78 eV below the conduction-band bottom.", "Counting from the valence-band top, the study from r²SCAN's energies, in the same gap, has (+2/0) unsettled at 0.68 eV; (0/−1) at 1.12 eV; (−1/−2) at 5.21 eV. That study's energy at a charge of 0 isn't plain r²SCAN's, whose self-interaction tends to spread a carrier. The trapped hole's energy is taken from its orbital, as calculated in the same structure without that carrier.", "At a charge of −1, it has 4 O at 1.81 to 1.94 Å, where Ta had 4 O at 1.86 to 1.94 Å. At a charge of −2, with one unpaired electron and 95% of the atoms' spin on one Ti, it has 4 O at 1.91 to 2.03 Å, where Ta had 4 O at 1.86 to 1.94 Å. At a charge of +1, it has 6 O at 1.89 to 2.03 Å, where Ta had 4 O at 1.86 to 1.94 Å, and lies 0.4 Å off the site, and 2 O atoms have moved 0.7 Å off their sites. At a charge of +2, with one unpaired electron and 78% of the atoms' spin on two O, it has 6 O at 1.86 to 2.02 Å, where Ta had 4 O at 1.86 to 1.94 Å, and lies 0.5 Å off the site, and one O atom has moved 1.2 Å off its site.", "At a charge of +2, HSE06 leaves a force of 1.8 eV/Å, net of any in the perfect cell, on an atom, so that state might gain up to some tenths of an eV by relaxing. With self-interaction taken out, the study in r²SCAN traps a hole 1.12 eV from the valence-band top, at a charge of 0. Methods can differ by half an eV or more on such a carrier, even on one structure.", "In the study in r²SCAN, the last electron at a charge of −2 is bound hardly more deeply, if at all, than one that traps itself in the perfect crystal, which gains 0.62 eV with its self-interaction avoided. So it may belong or pass to the host, and that charge may not be stable. In such a compound of Ta, HSE06's gap may be too wide as well as too narrow, and the levels' depths err with it.", "Another form of this crystal is 4 meV per atom lower, so this one may be unstable to a distortion that this supercell can't hold."]}, "run_times": {"this_property": ["Our DFT code, r²SCAN single point (12 atoms, 75 k-points): 8 s on 4 vCPUs (AMD EPYC).", "Our DFT code, HSE06 single point with band energies (12 atoms, 45 k-points, bands at 4 k-points): 39 s on 16 vCPUs (AMD EPYC).", "Our DFT code, r²SCAN single point with band energies (12 atoms, 147 k-points, bands at 4 k-points): 11 s on 4 vCPUs (AMD EPYC).", "Our DFT code, r²SCAN DFPT Γ-point phonons, permittivity and Born charges with their ground state (12 atoms, 75 k-points, further k-points of its own for the field's response): 18 s on 16 vCPUs (AMD EPYC).", "pydefect, finite-size charge corrections, 28 runs: 2 to 3 s each on 4 vCPUs (AMD EPYC), summing to 62 s.", "Its runs, timed or not, include those on the perfect crystal, and the semilocal search for the defect's structures."]}}